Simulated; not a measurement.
{"formula": "Ge3N4", "space_group": "Fd-3m", "property": "large polarons", "method": {"name": "r²SCAN, by Fröhlich's model and Feynman's solution of it, from the band masses, the Born charges and the vibrations at Γ", "program": "dft", "known_error": "In our tests on six simple semiconductors and halides, the electrons' coupling lay within 20% of the value that follows from measurements in five (listed by Devreese, arXiv:cond-mat/0004497) and was half of it in CuCl (whose measured phonon we took from memory), and holes, edges of d or f bands and compounds of Pb, Bi or Po weren't tested."}, "notes": ["Masses are in electron masses, at the polar phonons' energy from each band edge, and α is the Fröhlich coupling. The model leaves out short-range forces, which can trap a carrier whatever its α.", "Here k is in the reciprocal vectors of the cell that is given.", "The remaining notes are on the crystal's structure and ground state.", "The gap in r²SCAN is typically 20 to 30% too narrow, by our tests."], "caution": "The crystal's structure or ground state is in some doubt; see the notes after the results.", "structure": {"origin_choice": 2, "cell": {"a": 8.215}, "sites": [["Ge", "8a", 0.125, 0.125, 0.125], ["Ge", "16d", 0.5, 0.5, 0.5], ["N", "32e", 0.2581, 0.2581, 0.2581]], "relaxed_in": "r²SCAN", "starting_structure": "a calculated one from the Materials Project"}, "values": {"electron_frohlich_coupling": 0.691, "electron_polaron_binding_meV": 67, "electron_polaron_mass_m_e": 0.48, "hole_frohlich_coupling": null, "hole_polaron_binding_meV": null, "hole_polaron_mass_m_e": null, "mean_longitudinal_polar_phonon_meV": 96}, "ground_state": {"method": "r²SCAN", "program": "dft", "energy_above_hull_meV_per_atom": 108, "magnetic_order": "none"}, "notes_on_the_results": {"notes": ["ε∞ is 6.31 and ε₀ is 14.8, and 1/ε∞ − 1/ε₀, as a mean over directions, is 0.0908. The longitudinal polar modes that screen most lie between 75 and 101 meV.", "Electrons, at Γ: the conductivity mass is 0.42, and α uses ⟨√m⟩² = 0.41, over 3 bands. Summed over the polar modes, α is 0.69, and with a mean phonon of 96 meV the length √(ħ/2mω) is 9.9 Å. The polaron is bound by 66.7 meV, and its mass is 0.48.", "Holes, at a point near k = (0.56, 0.56, 0): the conductivity mass is 0.96, and α uses ⟨√m⟩² = 1.4. Summed over the polar modes, α is 1.29, and with a mean phonon of 96 meV the length √(ħ/2mω) is 5.3 Å. That is only a few atomic spacings, so the model's values are rough. The polaron is bound by 125 meV, and its mass is 1.3. With the band's anisotropy, the coupling is taken to add to the polaron's mass as α = 1.78 would in a round band. By direction and band, the masses run from about 0.42 to 5.8 or more, so one mass stands for them only roughly. None of these numbers for the holes counts as a value, since in r²SCAN another valley, or a flat stretch of the band, lies within 0.05 eV of their edge, and the model leaves that out.", "The remaining notes are on the crystal's structure and ground state.", "The crystal lies 108 meV per atom above another structure of this formula, one from the Materials Project in space group P31c."]}, "run_times": {"this_property": ["r²SCAN DFPT Γ-point phonons, permittivity and Born charges with their ground state (14 atoms, 5×5×5 k-mesh, 8×8×8 k-mesh for the field's response in a reduced basis): 81 s on 16 vCPUs (AMD EPYC).", "r²SCAN single point with band energies, 5 runs (14 atoms, 4×4×4 k-mesh): from 2 s (bands at 1 k-point) to 7 s (bands at 106 k-points) on 4 vCPUs, summing to 19 s.", "Together these used 23 vCPU-minutes."]}}